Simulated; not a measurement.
{"formula": "BeAlSiO4(OH)", "space_group": "P2_1/c", "property": "relaxed structure and ground state", "method": {"name": "vdW-DF2", "program": "VASP 6.6.1", "in_general": "The crystal is relaxed with density functional theory in VASP, a plane-wave PAW code, using vdW-DF2, a nonlocal van der Waals functional, with spin. DFT starts from a learned potential's guess (PET-MAD or PET-OMat) where that lies near the starting structure, and from the starting structure too where the guess goes far. A few collinear magnetic orders are tried wherever a moment survives, and the relaxation keeps the starting symmetry unless such an order lowers it. All this is at 0 K, for perfectly ordered crystals, without zero-point energy, spin–orbit coupling or a Hubbard U. VASP gives the energies, forces and stresses, and our own optimiser moves the atoms and the cell, with the stress corrected for the finite cutoff."}, "structure": {"cell": {"a": 4.718, "b": 14.607, "c": 4.864, "beta": 100.49}, "sites": [["Be", "4e", 0.0454, 0.1992, 0.3246], ["Al", "4e", 0.4548, 0.5559, 0.2495], ["H", "4e", 0.5114, 0.2048, 0.4752], ["Si", "4e", 0.0354, 0.6008, 0.6789], ["O", "4e", 0.0215, 0.7, 0.8448], ["O", "4e", 0.1495, 0.6238, 0.3814], ["O", "4e", 0.2635, 0.5335, 0.8827], ["O", "4e", 0.2879, 0.0527, 0.9002], ["O", "4e", 0.3804, 0.1687, 0.3397]], "relaxed_in": "vdW-DF2", "starting_structure": "a measured one from the Crystallography Open Database", "before_relaxation": {"space_group": "P2_1/c", "cell": {"a": 4.634, "b": 14.322, "c": 4.78, "beta": 100.31}, "sites": [["Be", "4e", 0.0429, 0.1994, 0.3259], ["Al", "4e", 0.4571, 0.5553, 0.2488], ["H", "4e", 0.489, 0.198, 0.437], ["Si", "4e", 0.0364, 0.6003, 0.6775], ["O", "4e", 0.0248, 0.6998, 0.8431], ["O", "4e", 0.1521, 0.623, 0.38], ["O", "4e", 0.263, 0.5324, 0.8818], ["O", "4e", 0.2887, 0.0531, 0.8994], ["O", "4e", 0.3794, 0.168, 0.3404]]}}, "values": {"volume_Å3_per_atom": 9.16, "density_g_per_cm3": 2.92, "formation_energy_eV_per_atom": -2.789, "band_gap_eV": 5.27, "least_direct_gap_eV": 5.39, "magnetic_order": "none"}, "measured": ["Measured at an unlisted temperature: a = 4.634 Å, b = 14.322 Å, c = 4.780 Å and β = 100.31° (Hazen et al., American Mineralogist 71, 977, 1986; COD 9001014). The relaxed volume is 5.6% larger. In the measured cell, the relaxed fractional coordinates put every atom but H within 0.02 Å of its measured place, and every H within 0.22 Å. A measured place of H is often rough, above all where it was found with X-rays, which hardly see H and put it too near the atom that it is bonded to."], "notes_on_the_results": {"notes": ["Relaxed BeAlSiO₄(OH): space group P2_1/c, 36 atoms in the primitive cell, 9.16 Å³ per atom, 2.92 g/cm³", "Neighbours: Be has 4 O (1 at 1.63, 1 at 1.65 and 2 at 1.69 Å) [BeO₄ tetrahedron, angles 105 to 114°]. Al has 6 O at 1.88 to 2.05 Å [AlO₆ octahedron, angles 79 to 99°]. H has 1 O at 0.97 Å, and faces 1 O at 2.22 Å (O–H···O 135°). Si has 4 O (1 at 1.65, 1 at 1.66 and 2 at 1.67 Å) [SiO₄ tetrahedron]. O1 has 1 Si at 1.67 Å and 2 Be at 1.69 Å. O2 has 1 Be at 1.65 Å, 1 Si at 1.67 Å and 1 Al at 1.95 Å. O3 and O4 have 1 Si at 1.65 to 1.66 Å and 2 Al at 1.88 to 2.05 Å. O5 has 1 H at 0.97 Å, 1 Be at 1.63 Å and 1 Al at 1.90 Å. The shortest Be–Si distance is 2.81 Å, Be–Be 2.85 Å, Al–Al 2.90 Å, Be–Al 3.13 Å, Al–Si 3.17 Å and Si–Si 3.40 Å.", "DFT ends in this structure both from the starting structure and from a learned potential's guess.", "Formation energy: −2.789 eV per atom, from hcp Be (space group P6_3/mmc), fcc Al (space group Fm-3m), H₂ molecules, Si (space group Fd-3m) and O₂ molecules.", "Magnetism: no moments survive from a start with parallel spins.", "Band gap (vdW-DF2): 5.27 eV, indirect, from the zone-boundary point k = (0, 0, 0.5) to Γ. The least direct gap is 5.39 eV, at Γ. Here k is in the reciprocal axes of the conventional cell."]}, "run_times": {"this_calculation": ["The learned potential PET-MAD, first guess at the structure, which DFT may not use (36 atoms): 20 s on 4 vCPUs (AMD EPYC).", "VASP, vdW-DF2 single point, 3 runs (36 atoms): from 75 s (16 k-points, spin-polarised, light settings) to 2.5 min (72 k-points) on 32 vCPUs, summing to 5.7 min.", "The learned potential PET-OMat, finite-difference Hessian to precondition DFT's relaxation, 2 runs (36 atoms): 14 to 15 s each on 4 vCPUs (AMD EPYC).", "VASP, vdW-DF2 relaxation, 2 runs (36 atoms): 3.8 min (16 k-points, 5 steps) and 5.5 min (12 k-points, 10 steps) on 32 vCPUs (Intel Xeon).", "VASP, vdW-DF2 single point with band energies (36 atoms, 30 k-points, bands at 102 k-points): 7.1 min on 32 vCPUs (AMD EPYC).", "Together these used 12 vCPU-hours."]}}